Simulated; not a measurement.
{"formula": "C4H12BrP", "space_group": "P6_3mc", "property": "refractive index and optical absorption", "method": {"name": "r²SCAN+rVV10 by independent particles, moved to HSE06's gap, without excitons, local fields, phonons or spin–orbit coupling", "program": "dft", "known_error": "In our tests on three crystals of molecules or rare-gas atoms the refractive index was 6 to 9% too high, partly because their relaxed cells are denser than the measured ones."}, "notes": ["The onsets rest on HSE06's gap, which is too narrow in such crystals, and leave out excitons, which lower a real edge and so take back much of that error, or reverse it. In our two tests, that gap lay 0.3 and 0.4 eV above the measured edge of absorption.", "The remaining notes are on the crystal's structure and ground state.", "In a crystal of molecules, the gap in r²SCAN+rVV10 was typically 35 to 45% narrower than by G₀W₀ in our tests."], "caution": "Some of these results are doubtful; see the notes after them.", "structure": {"cell": {"a": 6.968, "c": 9.655}, "sites": [["C", "2b", "1/3", "2/3", 0], ["C", "6c", 0.1935, 0.8065, 0.2454], ["H", "6c", 0.1944, 0.8056, 0.3586], ["H", "6c", 0.4187, 0.5813, 0.9628], ["H", "12d", 0.0238, 0.3065, 0.2062], ["P", "2b", "1/3", "2/3", 0.1854], ["Br", "2b", "1/3", "2/3", 0.5936]], "relaxed_in": "r²SCAN+rVV10", "starting_structure": "a measured one from the Crystallography Open Database"}, "values": {"refractive_index_at_long_wavelengths": 1.58, "electronic_permittivity": 2.49, "refractive_index_at_589_nm": 1.6, "refractive_index_at_589_nm_by_polarisation": {"across c": 1.6, "along c": 1.59}, "birefringence_at_long_wavelengths": 0.008, "birefringence_at_589_nm": 0.008, "abbe_number": 45, "onset_of_direct_absorption_at_1_per_μm_eV": 5.81, "onset_above_band_gap_eV": 0.11, "onset_of_direct_absorption_at_10_per_μm_eV": 6.36, "direct_absorption_at_589_nm_per_μm": 0, "efficiency_of_an_ideal_solar_cell_0.5_μm_thick_by_direct_absorption_percent": 0.0}, "ground_state": {"method": "r²SCAN+rVV10", "program": "dft", "energy_above_hull_meV_per_atom": 0, "magnetic_order": "none"}, "notes_on_the_results": {"notes": ["Every transition is moved up by 0.77 eV, which makes the least direct gap 5.72 eV, as in HSE06. The band gap in HSE06 is 5.70 eV, and without phonons nothing is absorbed between the two.", "The transition across r²SCAN+rVV10's least direct gap, at Γ, is forbidden or nearly so: its Kane energy 2|p|²/m is under 0.01 eV. The first transition at that point whose mean Kane energy is 1 eV or more lies 0.08 eV higher.", "The polarisations' onsets lie close together: their spread, from where one reaches 1 per μm to where all do, is 0.01 eV.", "Up to 13 eV, the mean ε₂, smoothed by 0.1 eV, has peaks of 1.5 at 8.8 eV, 3.8 at 10.5 eV and 4.7 at 11.4 eV.", "Spin–orbit coupling, which is left out, narrows the least direct gap by 0.15 eV, and may move the onsets by as much.", "The remaining notes are on the crystal's structure and ground state.", "Its volume ends 5% smaller than in the measured structure from which it began. The calculation leaves out thermal and zero-point expansion."]}, "run_times": {"this_property": ["HSE06 single point with band energies (36 atoms, 18 k-points, bands at 2 k-points): 18 s on 16 vCPUs (AMD EPYC).", "r²SCAN+rVV10 single point with independent-particle optics (36 atoms, 48 k-points, 134 bands, k·p interpolation between the k-points): 50 s on 4 vCPUs (AMD EPYC).", "r²SCAN+rVV10 single point with independent-particle optics (36 atoms, 48 k-points, 1 k-point for the optics, 62 empty bands): 30 s on 4 vCPUs (AMD EPYC).", "Together these used 10 vCPU-minutes."]}}